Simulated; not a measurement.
{"formula": "MgIrPdZn", "space_group": "Pmmm", "property": "Mössbauer parameters", "of": {"nucleus": "193Ir"}, "method": {"name": "r²SCAN", "program": "dft", "known_error": "These runs use's own PAW data, which differ from the ground state's."}, "notes": ["Spin–orbit coupling is left out, which can move the gradients at and beside Ir. In our tests it moved some heavy elements' by next to nothing, and Bi's in Bi₂Se₃ by over half."], "structure": {"cell": {"a": 3.126, "b": 4.226, "c": 4.313}, "sites": [["Mg", "1a", 0, 0, 0], ["Ir", "1d", 0.5, 0, 0.5], ["Pd", "1f", 0.5, 0.5, 0], ["Zn", "1g", 0, 0.5, 0.5]], "relaxed_in": "r²SCAN", "starting_structure": "a calculated one from the Alexandria database"}, "values": {"sites": {"Ir": {"isomer_shift_mm_per_s": -0.85, "quadrupole_splitting_mm_per_s": -1.16, "Vzz_1e21_V_per_m2": -7.12, "asymmetry": 0.58, "Vzz_axis": "along a"}}}, "ground_state": {"method": "r²SCAN", "program": "dft", "energy_above_hull_meV_per_atom": 11, "magnetic_order": "none"}, "notes_on_the_results": {"notes": ["The parameters are for atoms at rest. Velocities are for the γ ray of 73 keV. The splitting has the sign of eQVzz, for the ground level's tabulated quadrupole moment Q of +751 mb (Stone, IAEA, INDC(NDS)-0833, 2021).", "By Löwdin's projections in the DFT code, Ir's d orbitals hold 8.60 electrons, and dxy + dx²−y² − (dxz + dyz)/2 − dz² is +0.08, with z along the axis of Vzz. These counts move charge from anions to cations, so they compare only between sites with like neighbours, and to about 0.03 electron. A positive imbalance makes Vzz more positive, but uneven p orbitals, which aren't counted, often outweigh it.", "The isomer shift is against Ir metal, from the density at the nucleus by a straight line that is fitted to the measured shifts of 7 sites. So few sites make the known error itself unsure, and five of them are complex ions, which we calculated in salts of our own choice."]}, "run_times": {"this_property": ["r²SCAN single point with electric field gradients (4 atoms, 17,100 k-points): 4.0 min on 4 vCPUs (Intel Xeon).", "r²SCAN single point with electric field gradients on a coarser k-mesh as a check (4 atoms, 6,916 k-points): 90 s on 4 vCPUs (Intel Xeon).", "r²SCAN single point (4 atoms, 3,630 k-points): 33 s on 4 vCPUs (AMD EPYC).", "Together these used 24 vCPU-minutes."]}}